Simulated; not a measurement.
{"formula": "Rh3Pt7", "space_group": "C2/m", "property": "electric field gradients and quadrupole couplings", "method": {"name": "r²SCAN", "program": "dft", "known_error": "In our tests on 74 crystals, none a known magnet or with a U, 83 quadrupole couplings lay typically 10% from the measured ones, but small ones can be far off, and in four salts with nearly degenerate d orbitals Fe's Mössbauer splittings were mostly 1.6 to 3 times too large."}, "notes": ["Spin–orbit coupling is left out, which can move the gradients at and beside Pt. In our tests it moved some heavy elements' by next to nothing, and Bi's in Bi₂Se₃ by over half.", "The gradients are those of the magnetic state, whose order, uneven filling of the orbitals or slight distortion can give a site a gradient or an asymmetry that the structure's symmetry forbids.", "The remaining notes are on the crystal's structure and ground state.", "The magnetic orders were compared without spin–orbit coupling, which is strong on Rh, and can change which is lowest.", "r²SCAN can give a metal moments that are too large, or that the real one lacks, and can choose the wrong order."], "caution": "Some of these results are doubtful; see the notes after them.", "values": {"sites": null}, "structure": {"cell": {"a": 14.11, "b": 3.898, "c": 5.53, "beta": 101.17}, "sites": [["Rh", "2a", 0, 0, 0], ["Rh", "4i", 0.2022, 0, 0.5992], ["Pt", "2c", 0, 0, 0.5], ["Pt", "4i", 0.1997, 0, 0.1007], ["Pt", "4i", 0.3986, 0, 0.6989], ["Pt", "4i", 0.4007, 0, 0.2009]], "relaxed_in": "r²SCAN", "starting_structure": "a calculated one from the Alexandria database"}, "ground_state": {"method": "r²SCAN", "program": "dft", "energy_above_hull_meV_per_atom": 8, "magnetic_order": "ferromagnetic"}, "notes_on_the_results": {"notes": ["The gradients are for atoms at rest. Vzz is the tensor's principal value of largest size, in 10²¹ V/m², and η its asymmetry. A site's number counts its element's sites in the structure's order. None is given as a value, since a gradient at Pt didn't settle.", "The gradient at Pt1 didn't settle, since its Vzz of about +0.23 changes by 0.06 on a coarser mesh of k-points.", "At Pt2, Vzz = +0.66 towards a neighbouring Rh and η = 0.15. A coarser mesh of k-points changes it by 15%.", "At Pt3, Vzz = −0.93 at 76° to its shortest bond (to Rh) and η = 0.90.", "At Pt4, Vzz = −1.13 at 46° to its shortest bond (to Pt) and η = 0.05.", "By Löwdin's projections, Pt2's d orbitals hold 8.89 electrons, and dxy + dx²−y² − (dxz + dyz)/2 − dz² is −0.01, with z along the axis of Vzz; Pt3's d orbitals hold 8.89 electrons, and dxy + dx²−y² − (dxz + dyz)/2 − dz² is 0.00, with z along the axis of Vzz; Pt4's d orbitals hold 8.91 electrons, and dxy + dx²−y² − (dxz + dyz)/2 − dz² is +0.01, with z along the axis of Vzz. These counts move charge from anions to cations, so they compare only between sites with like neighbours, and to about 0.03 electron. A positive imbalance makes Vzz more positive, but uneven p orbitals, which aren't counted, often outweigh it.", "Vzz at other sites: Rh1 −0.92 (with η = 0.92, so of unsure sign), Rh2 −0.58.", "At another element's site that isn't called unsure, a coarser mesh of k-points may change the gradient by up to a quarter, or by 0.04 × 10²¹ V/m² where it is small."]}, "run_times": {"this_property": ["r²SCAN single point with electric field gradients (10 atoms, 2,880 k-points, spin-polarised, 800 eV cutoff): 6.6 min on 32 vCPUs (Intel Xeon).", "r²SCAN single point with electric field gradients (10 atoms, 1,440 k-points, spin-polarised, 800 eV cutoff): 3.2 min on 16 vCPUs (AMD EPYC).", "r²SCAN single point (10 atoms, 648 k-points, spin-polarised): 30 s on 16 vCPUs (AMD EPYC).", "Together these used 4.5 vCPU-hours."]}}